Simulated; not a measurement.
{"formula": "AgHg2InTe4", "space_group": "I-42m", "property": "piezoelectric response", "method": {"name": "r²SCAN+rVV10, from the Berry phases and stresses of strained cells, the Born charges and the vibrations at Γ, at 0 K, with the response to a field in r²SCAN", "program": "dft", "known_error": "In our tests of r²SCAN on three crystals like wurtzite, d₃₃ was 2 to 20% from the measured one, and a soft crystal's coefficients, or those whose electrons' and atoms' parts largely cancel, can be much further off."}, "notes": ["The coefficients are the independent ones of one domain, in Voigt's notation, with x along a and y in the plane of a and b. e is for a held strain, and d for a free crystal.", "The values leave out spin–orbit coupling.", "The remaining notes are on the crystal's structure and ground state.", "r²SCAN+rVV10 puts Cu's and Ag's filled d levels too high, so such a compound's gap is typically 0.6 to 1.1 eV too narrow, and can close."], "caution": "Some of these results are doubtful; see the notes after them.", "values": {"largest_longitudinal_e_C_per_m2": null, "largest_longitudinal_d_pC_per_N": null, "largest_shear_d_pC_per_N": null, "size_of_hydrostatic_d_pC_per_N": null, "largest_longitudinal_g_mV_m_per_N": null, "largest_thickness_coupling_k2_percent": null, "largest_shear_thickness_coupling_k2_percent": null, "largest_clamped_film_e31f_C_per_m2": null, "largest_harvesting_figure_GPa": null, "e_C_per_m2": null, "d_pC_per_N": null}, "structure": {"cell": {"a": 6.501, "c": 12.904}, "sites": [["Ag", "2a", 0, 0, 0], ["Hg", "4d", 0, 0.5, 0.25], ["In", "2b", 0, 0, 0.5], ["Te", "8i", 0.2475, 0.2475, 0.1223]], "relaxed_in": "r²SCAN+rVV10", "starting_structure": "a calculated one, made by putting other elements into a structure from the Materials Project or the Crystallography Open Database and relaxing it with the learned potential PET-OMat"}, "ground_state": {"method": "r²SCAN+rVV10", "program": "dft", "energy_above_hull_meV_per_atom": 1, "magnetic_order": "none"}, "notes_on_the_results": {"notes": ["The numbers that follow are only as calculated, and are too unsure to count as results. In r²SCAN+rVV10 the gap is only 0.05 eV, which is too small for us to rely on the response to a field. The response to a field didn't converge with the k-points. The DFT code puts the error of ε∞ at 31.", "Piezoelectric stress coefficients, with x along a and y in the plane of a and b: e₁₄ = 0.09 and e₃₆ = 0.06 C/m². Strain coefficients, for a free crystal, as calculated but too unsure to count: d₁₄ = 4.4 and d₃₆ = 3.1 pC/N.", "Elastic constants, with the atoms free and no field: C₁₁ = 54.5, C₁₂ = 38.9, C₁₃ = 39.1, C₃₃ = 54.0, C₄₄ = 19.2 and C₆₆ = 18.8 GPa.", "The longitudinal e is largest in size along (x, y, z) = (0.58, 0.58, 0.58), at +0.09 C/m². Of that, −0.95 comes from the electrons with the atoms held, and +1.04 from the atoms' shifts.", "A plate's most nearly longitudinal thickness vibration has a coupling k² of up to 0.1%, with the plate's normal along (x, y, z) = (0.58, 0.58, 0.58). Along it, the static permittivity with the cell held is 20.5, and the stiffness against stretching is 70 GPa. A shear thickness vibration's k² is up to 0.2%, with the normal along the lattice's [110].", "In a film that its substrate holds in the plane, the transverse coefficient e₃₁,f, which is the charge on its faces for a stretch in the plane, is up to 0.09 C/m² in size, with the film's normal along (x, y, z) = (0.57, 0.57, 0.60). The harvesting figure e₃₁,f²/ε is under 0.1 GPa.", "In size, the largest longitudinal d is 2.3 pC/N, along (x, y, z) = (0.58, 0.58, 0.58). The largest voltage coefficient g of a plate with electrodes on its faces, which is d over the free crystal's permittivity, both along its normal, is 12.7 mV m/N, along (x, y, z) = (0.57, 0.57, 0.58). The largest shear coefficient of any cut is 4.4 pC/N in size, with the field along a, and the shear in the plane normal to the field. The crystal isn't polar, so an equal pressure on all sides gives no polarisation.", "No total e here reaches 0.1 C/m², and two programs' values can differ by 0.02 C/m², so e and the figures that follow from it are rough."]}, "run_times": {"this_property": ["r²SCAN+rVV10 finite-difference Γ-point phonons with their ground state (8 atoms, 147 k-points): 4.0 min on 16 vCPUs (Intel Xeon).", "r²SCAN DFPT permittivity and Born charges with their ground state (8 atoms, 147 k-points, 320-point k-mesh for the field's response in a reduced basis): 2.7 min on 16 vCPUs (AMD EPYC).", "r²SCAN DFPT permittivity and Born charges with their ground state (8 atoms, 600 k-points, 1,920-point k-mesh for the field's response in a reduced basis): 12 min on 32 vCPUs (Intel Xeon).", "r²SCAN+rVV10 single point with Berry-phase polarisation (8 atoms, 7×7×7 k-mesh): 4.1 min on 4 vCPUs (AMD EPYC).", "r²SCAN+rVV10 single point with Berry-phase polarisation, 4 runs (8 atoms, 7×7×7 k-mesh): 57 s to 1.9 min each on 16 vCPUs (AMD EPYC), summing to 5.6 min.", "Together these used 9.9 vCPU-hours."]}}